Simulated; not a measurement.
{"formula": "Lu5GaS9", "space_group": "P-1", "property": "point defect", "of": {"defect": "Zr on Lu's site", "site": ["Lu", "2i", 0.361, 0.1575, 0.7668]}, "method": {"name": "HSE06 supercell at one k-point, with the atoms held where r²SCAN left them after a search in PBEsol, and corrected for its size", "program": "VASP 6.6.1, with our DFT code for the band gap and the permittivities, and pydefect 0.10.1 for the correction"}, "notes": ["VASP then ran HSE06 on five of the defect's structures and on the perfect cell, with the atoms held. Those are the states that were stable in r²SCAN or might become so, with any other spin that lay lowest in PBEsol but that neither of the two could hold, and the hybrid hasn't tested any other charge. The valence-band top is the perfect cell's highest level, moved by r²SCAN's step from its k-point to the true top, and the gap of 2.8 eV is HSE06's by our DFT code.", "Where Zr has a partly filled d or f shell, its levels are less sure, since its structures and spins come from semilocal functionals, and a hybrid too can misplace such a shell.", "Only the nearest neighbours are listed, so longer bonds may be left out.", "The remaining notes are on the crystal's structure and ground state.", "The gap in r²SCAN is typically 20 to 30% too narrow, by our tests."], "caution": "Some of these results are doubtful; see the notes after them.", "structure": {"cell": {"a": 7.745, "b": 10.045, "c": 10.147, "alpha": 106.29, "beta": 100.27, "gamma": 101.86}, "sites": [["Lu", "2i", 0.0358, 0.1891, 0.4565], ["Lu", "2i", 0.1375, 0.8537, 0.2227], ["Lu", "2i", 0.2486, 0.4896, 0.0101], ["Lu", "2i", 0.3097, 0.8218, 0.8782], ["Lu", "2i", 0.361, 0.1575, 0.7668], ["Ga", "2i", 0.3772, 0.5978, 0.4747], ["S", "2i", 0.0484, 0.6678, 0.9572], ["S", "2i", 0.0869, 0.9819, 0.8147], ["S", "2i", 0.1396, 0.3217, 0.7359], ["S", "2i", 0.1884, 0.6634, 0.6097], ["S", "2i", 0.2324, 0.0038, 0.4942], ["S", "2i", 0.3258, 0.3508, 0.3996], ["S", "2i", 0.3493, 0.6766, 0.2794], ["S", "2i", 0.418, 0.9923, 0.1545], ["S", "2i", 0.4801, 0.3338, 0.0393]], "relaxed_in": "r²SCAN", "starting_structure": "a measured one from the Crystallography Open Database"}, "values": {"host_band_gap_eV": 2.76, "stable_charges": [1, 0], "further_charges_may_be_stable": true, "transition_levels": [{"charges": "+1/0", "above_valence_band_eV": 2.27, "below_conduction_band_eV": 0.48}]}, "ground_state": {"method": "r²SCAN", "program": "our DFT code", "energy_above_hull_meV_per_atom": 0, "magnetic_order": "none"}, "notes_on_the_results": {"notes": ["Charges from +1 to −3 were calculated, in a supercell of 60 atoms whose images lie 11.4 Å apart. There, at one mean-value k-point, away from Γ, VASP relaxed 22 defect structures with PBEsol, and then, with r²SCAN, the best at each charge that the defect held. A relaxation stops, often at its first step in the second functional, once it is predicted to gain under 4 meV more in the first or 8 meV in the second, and that gain is counted. One that runs out of steps may have up to 50 meV left. The size correction (after Kumagai and Oba) uses a static permittivity of 12.2 to 13.5 by axis. Of three sites it is on the one that is lowest at a charge of +1, by 0.01 and 0.17 eV in PBEsol. Its other charges were started only there, and on another site its levels may differ. Of the five sites that Lu has, only three were calculated.", "As the Fermi level rises through the gap, the defect's charge goes from +1 to 0. (+1/0) lies 2.27 eV above the valence-band top and 0.48 eV below the conduction-band bottom. No negative state was found to be stable in the gap (but no starting structure put a second electron into the first one's distortion).", "Counting from the valence-band top, the study from r²SCAN's energies, in the same gap, has (+1/0) at 2.10 eV. That study's energy at a charge of 0 isn't plain r²SCAN's, whose self-interaction tends to spread a carrier. The trapped electron's energy is taken from its orbital, as calculated in the same structure without that carrier.", "At a charge of +1, it has 6 S at 2.54 to 2.64 Å, where Lu had 6 S at 2.65 to 2.70 Å. At a charge of 0, with one unpaired electron and 76% of the atoms' spin on one Zr, it has 6 S at 2.60 to 2.68 Å, where Lu had 6 S at 2.65 to 2.70 Å.", "With self-interaction taken out, the study in r²SCAN traps an electron 0.66 eV from the conduction-band bottom, at a charge of 0. Methods can differ by half an eV or more on such a carrier, even on one structure.", "HSE06 often makes so wide a gap too narrow, by a few tenths of an eV or, in the widest, by over 2 eV, so levels may lie further from one edge or both than is given, and one just inside the true gap may be missed."], "on_the_method": {"known_error": "Twenty donors' levels were 0.13 eV from measured ones on average, but the eight deeper than 0.1 eV were 0.3 off and the worst 1.2."}}, "run_times": {"this_property": ["Our DFT code, r²SCAN single point (30 atoms, 12 k-points): 46 s on 4 vCPUs (Intel Xeon).", "Our DFT code, HSE06 single point (30 atoms, 12 k-points): 3.4 min on 32 vCPUs (Intel Xeon).", "Our DFT code, r²SCAN single point with band energies (30 atoms, 36 k-points, bands at 4 k-points): 12 s on 16 vCPUs (AMD EPYC).", "Our DFT code, r²SCAN DFPT Γ-point phonons, permittivity and Born charges with their ground state (30 atoms, 36 k-points, further k-points of its own for the field's response): 5.4 min on 16 vCPUs (AMD EPYC).", "pydefect, finite-size charge corrections, 33 runs: 2 to 5 s each on 4 vCPUs, summing to 87 s.", "Its runs, timed or not, include those on the perfect crystal, and the semilocal search for the defect's structures."]}}